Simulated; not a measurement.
{"material": "A free film of rock salt (Fm-3m) AlN with (100) faces, 6 layers of cations thick, at its crystal's own lattice, bare", "series": ["A free film of rock salt (Fm-3m) AlN with (100) faces, at its crystal's own lattice, bare. What changes is the thickness.", "A free film of a compound in the phase rock salt (Fm-3m) with (100) faces, 6 layers of cations thick, at its crystal's own lattice, bare. What changes is the compound."], "method": "Plane-wave PAW DFT in VASP 6.6.1, with static nuclei and a 600 eV cutoff, on a neutral periodic film of Al6N6 with 14 Å of vacuum and a dipole correction. It was cut from the crystal's r²SCAN+rVV10 structure (indexed on a cell of 4.030, 4.030 and 4.030 Å at 90.0°, 90.0° and 90.0°), with a face of 2.850 × 2.850 Å at 90.0°. Energies are on a 3×5 k-mesh that is shifted off Γ. Levels are on a 6×6 one with Γ, which can miss a band's edge, and so are HSE06's energies, as differences from r²SCAN+rVV10's. One-shot HSE06 is HSE06's energy and levels on r²SCAN+rVV10's orbitals, without self-consistency. There is no vibrational energy, substrate or electrode. The learned potential PET-MAD, with an electrostatic term of ours, relaxed 109 arrangements of a face on 1 cut between the layers of cations, with the inside held, and then 10 whole films. With its steps, r²SCAN+rVV10 relaxed 1 structure. No larger cell was searched, and no other phase unless the film fell into it. Every atom was free, with no symmetry. The other functionals' values are single points on that structure and on its crystal's. By our own marks, a film keeps its phase if at most a twentieth of its middle layers' bonds break, as few are new, and as vectors they lie within 0.35 Å of the crystal's on average. A bond that moves by over 1.2 Å counts as broken.", "known_errors": ["r²SCAN+rVV10's bare surface energies, as means over Wulff shapes, against 17 measured on oxides, nearly all by calorimetry on powders: 28% off on average (our mark is 25%), and 7 are too large in size; the changes between them are 79% off (mark 50%), and 37 of 49 go the right way. This missed our marks. The measurements disagree too: monoclinic ZrO2 has 3.45 J/m² by its heat of solution (Radha et al., 2009), and 1.93 by that of adsorbing water (Drazin and Castro, 2015).", "r²SCAN+rVV10's shifts of the outer atoms, against 18 from diffraction on TiO2, Al2O3, MgO and ZnO: 64% off on average (our mark is 40%), and 12 are too large in size; 16 of 18 have the right sign. This missed our marks.", "The crystals' ionisation energies in HSE06, one-shot or self-consistent, against 9 from photoemission on oxides and GaN: 7% off on average (our mark is 10%), and 3 are too large in size; the changes between them are 71% off (mark 50%), and 24 of 27 go the right way. This missed our marks.", "A search with twice the effort, from another seed, found a lower form, by over 0.02 J/m², in 0 of 40 bare films that keep their phase. The largest gain was 0.00 J/m², or 0% of their mean surface energy.", "The records give the forms so found, but a film with no such start may have missed as much.", "In PBEsol, Quantum ESPRESSO's energies for each area differ from VASP's by 1.1% on average, in 82 of our bare films.", "On average over the 39 of our bare AlN films that had both, one-shot HSE06 differs from self-consistent HSE06 by 0.2% in the energy for each area, +0.12 eV (+1.9%) in the ionisation energy and +0.01 eV (+0.3%) in the gap."], "thickness_at_the_crystal's_density_nm": 1.21, "r²SCAN+rVV10_phase": "Of the 24 bonds that its middle has as cut, it has broken 0, and it has made 0 new. As vectors they lie 0.01 Å from the crystal's. The coordination there is 6.0. So it keeps its phase.", "energies": {"about": "The film's energy over that of its crystal, for the area of its two faces, so it's their mean.", "surface_energy_J_per_m2": {"r²SCAN+rVV10": 1.812, "r²SCAN": 1.541, "PBEsol": 1.513, "LDA": 1.709, "one-shot HSE06": 1.489, "HSE06": 1.489, "spread_as_percent_of_the_main_value": 18}, "the_compound's_usual_phase": "wurtzite (P6₃mc)", "the_film's_energy_over_that_phase's_crystal_meV_per_cation": {"r²SCAN+rVV10": 595.3, "r²SCAN": 591.3, "PBEsol": 462.8, "LDA": 476.8, "one-shot HSE06": 565.9, "HSE06": 564.8}, "its_own_crystal's_part_of_that_meV_per_cation": {"r²SCAN+rVV10": 289.1, "r²SCAN": 331.0, "PBEsol": 207.2, "LDA": 188.1, "one-shot HSE06": 314.4, "HSE06": 313.3}}, "r²SCAN+rVV10_stress": {"about": "The film's stress beyond its crystal's, as the mean of its two faces. It's positive where a face would shrink, and x is along the cell's first axis.", "surface_stress_N_per_m": {"xx": 6.13, "yy": 6.13, "xy": 0.0}}, "levels_eV": {"the_top's_vacuum_over_the_bottom's": {"r²SCAN+rVV10": -0.01, "r²SCAN": -0.01, "PBEsol": -0.01, "LDA": -0.01, "HSE06": -0.01}, "about_the_edges": "Against the vacuum beside each face. The film's own edges are its last filled and first empty levels, wherever in the film they lie. The crystal's edges are those of the bulk, placed by the mean potential at the middle layers' cations, so they leave out surface states and confinement.", "the_film's_own_edges": {"r²SCAN+rVV10": {"top": {"ionisation_energy": 4.93, "electron_affinity": 1.13}, "bottom": {"ionisation_energy": 4.94, "electron_affinity": 1.14}, "gap": 3.8}, "one-shot HSE06": {"top": {"ionisation_energy": 5.5, "electron_affinity": 1.06}, "bottom": {"ionisation_energy": 5.5, "electron_affinity": 1.07}, "gap": 4.43}, "HSE06": {"top": {"ionisation_energy": 5.36, "electron_affinity": 1.0}, "bottom": {"ionisation_energy": 5.37, "electron_affinity": 1.01}, "gap": 4.36}}, "the_crystal's_edges": {"r²SCAN+rVV10": {"top": {"ionisation_energy": 4.83, "electron_affinity": -0.73}, "bottom": {"ionisation_energy": 4.84, "electron_affinity": -0.72}, "gap": 5.56}, "one-shot HSE06": {"top": {"ionisation_energy": 5.39, "electron_affinity": -0.6}, "bottom": {"ionisation_energy": 5.39, "electron_affinity": -0.59}, "gap": 5.98}, "HSE06": {"top": {"ionisation_energy": 5.24, "electron_affinity": -0.83}, "bottom": {"ionisation_energy": 5.25, "electron_affinity": -0.82}, "gap": 6.07}}}, "r²SCAN+rVV10_structure": {"about": "Coordinations are Hoppe's effective ones, with their weighted bond lengths. An anion's charge is Bader's, with its hydrogens'. A face's anions are those down to 1.2 Å under its outer layer of cations.", "space_group_within_0.05_A": "P4/nmm", "its_cut_leaves_two_like_faces": true, "the_crystal": {"coordination": 6.0, "bond_A": 2.015, "bader_charge_e": 2.47, "anions": ["1 N on 6 cations at 2.01 Å, -2.47 e"]}, "layers_of_cations_from_the_top": {"coordination": [5.0, 6.0, 6.0, 6.0, 6.0, 5.0], "bond_A": [2.011, 2.021, 2.014, 2.014, 2.021, 2.011], "bader_charge_e": [2.44, 2.47, 2.47, 2.47, 2.47, 2.44]}, "spacings_between_them_A": [1.98, 2.022, 2.012, 2.022, 1.98], "their_changes_from_the_crystal's_percent": [-1.7, 0.4, -0.1, 0.3, -1.7], "each_face's_anions_and_any_foreign_ones_inside": {"top": ["1 N on 5 cations at 2.02 Å, -2.43 e"], "bottom": ["1 N on 5 cations at 2.02 Å, -2.43 e"]}, "cell_A": [[2.85, 0.0, 0.0], [0.0, 2.85, 0.0], [0.0, 0.0, 24.2]], "fractional_positions": {"N": "0.5036 0.5016 0.7098; 0.0036 0.0016 0.6247; 0.5037 0.5017 0.5417; 0.0038 0.0018 0.4583; 0.5039 0.5018 0.3753; 0.0039 0.0019 0.2902", "Al": "0.0036 0.0015 0.7069; 0.5036 0.5016 0.6251; 0.0037 0.0016 0.5416; 0.5038 0.5017 0.4584; 0.0038 0.0018 0.3749; 0.5039 0.5018 0.2931"}}, "run_times": ["a crystal's r²SCAN+rVV10 relaxation in VASP, with steps from PET-MAD, 2 runs (2 to 4 atoms): 84 to 162 s each on 8 vCPUs (AMD EPYC).", "a search of the faces with the learned potential PET-MAD, 2 runs (12 atoms): 52 to 54 s each on 16 vCPUs (AMD EPYC, Intel Xeon).", "a film's r²SCAN+rVV10 relaxation in VASP, with steps from PET-MAD (12 atoms): 252 s on 8 vCPUs (AMD EPYC).", "a film's single points in VASP, in r²SCAN+rVV10, r²SCAN, PBEsol and the LDA, with Bader's charges by critic2 (12 atoms): 215 s on 8 vCPUs (Intel Xeon).", "a film's one-shot HSE06 single point in VASP, after one in r²SCAN+rVV10 (12 atoms): 179 s on 8 vCPUs (AMD EPYC).", "a film's HSE06 single point in VASP, after one in r²SCAN+rVV10 (12 atoms): 320 s on 32 vCPUs (Intel Xeon).", "a crystal's single points in VASP, in r²SCAN+rVV10, r²SCAN, PBEsol and the LDA, with Bader's charges by critic2, 3 runs (2 to 4 atoms): 86 to 229 s each on 8 vCPUs (AMD EPYC).", "a crystal's one-shot HSE06 single point in VASP, after one in r²SCAN+rVV10, 3 runs (2 to 4 atoms): 55 to 73 s each on 8 vCPUs (AMD EPYC).", "a crystal's HSE06 single point in VASP, after one in r²SCAN+rVV10, 3 runs (2 to 4 atoms): 232 to 367 s each on 16 vCPUs (AMD EPYC)."]}